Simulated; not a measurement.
{"series": "recombinative desorption, as the crystal changes (reaction: Cl* + H* → HCl(g); face: (001)-2×1; cover of the other sites: H; site: neighbouring atoms of two dimers in one row; a guest atom: with one C atom as the first atom's partner in its dimer)", "what_changes": "the crystal", "about": "These values are gathered from the members' own records, and the series may have further members that aren't given here. A pair of members is compared in the methods that have both. The methods disagree on it if two put it in opposite orders, each by more than any stated margin, and it's otherwise too close to tell if one is within that margin. Signs are counted likewise. A percentage is null where the mean size is within the margin. Agreement between methods doesn't show that they're right.", "quantities": [{"quantity": "the reaction energy, in eV", "methods_and_checks": [{"for": ["Ge, at neighbouring atoms of two dimers in one row (Ge–Cl and Ge–H)"], "about": "Plane-wave PAW DFT on slabs in the DFT code, with no zero-point terms. A learned potential proposed the structures, r²SCAN+rVV10 converged them, and any other method is a single point on those. This sort of step missed our check against measurements. Against 6 measured barriers to the desorption of H₂ from Si, Ge and diamond, and of HCl and HBr from Ge, with zero-point terms added and the lowest of our mechanisms for each, r²SCAN+rVV10 was off by 0.33 eV on average (15% of their mean size), and too high in 4. On the same structures the error was 0.34 eV (15%) in HSE06-D3(BJ), 0.43 eV (19%) in rev-vdW-DF2, 0.49 eV (21%) in RPBE. Of 8 differences over 0.3 eV between those cases, r²SCAN+rVV10 had the right sign in 8, and was off by 0.63 eV (39%) on average. Most of the references rest on desorption peaks with an assumed prefactor, and are uncertain by about 15%. The largest misses, on diamond, are each for one mechanism. RPBE has no dispersion term, so can put a state that dispersion binds, as it does a large adsorbed molecule, far too high. The methods' agreement is therefore also counted without it."}, {"for": ["Si, at neighbouring atoms of two dimers in one row (Si–Cl and Si–H)"], "about": "Plane-wave PAW DFT on slabs in the DFT code, with no zero-point terms. A learned potential proposed the structures, r²SCAN+rVV10 converged them, and any other method is a single point on those. This sort of step missed our check against measurements. Against 6 measured barriers to the desorption of H₂ from Si, Ge and diamond, and of HCl and HBr from Ge, with zero-point terms added and the lowest of our mechanisms for each, r²SCAN+rVV10 was off by 0.33 eV on average (15% of their mean size), and too high in 4. On the same structures the error was 0.34 eV (15%) in HSE06-D3(BJ), 0.43 eV (19%) in rev-vdW-DF2, 0.49 eV (21%) in RPBE. Of 8 differences over 0.3 eV between those cases, r²SCAN+rVV10 had the right sign in 8, and was off by 0.63 eV (39%) on average. Most of the references rest on desorption peaks with an assumed prefactor, and are uncertain by about 15%. The largest misses, on diamond, are each for one mechanism. RPBE has no dispersion term, so can put a state that dispersion binds, as it does a large adsorbed molecule, far too high. The methods' agreement is therefore also counted without it. A value “on a cluster” is a hybrid's on the slab, corrected to the named method on a cluster that is cut from it, and so isn't independent of that hybrid's."}], "members": [{"member": "Ge, at neighbouring atoms of two dimers in one row (Ge–Cl and Ge–H)", "r²SCAN+rVV10": 2.41, "HSE06-D3(BJ)": 2.43, "rev-vdW-DF2": 1.95, "RPBE": 1.66}, {"member": "Si, at neighbouring atoms of two dimers in one row (Si–Cl and Si–H)", "note": "Its own record lists a doubt.", "r²SCAN+rVV10": 3.32, "HSE06-D3(BJ)": 3.32, "rev-vdW-DF2": 3.23, "RPBE": 2.87}], "agreement": {"margin": 0.03, "all methods but RPBE": {"on_each_member's_sign": {"agree": 2, "disagree": 0}, "on_each_pair's_order": {"agree": 1, "disagree": 0}}, "all methods": {"on_each_member's_sign": {"agree": 2, "disagree": 0}, "on_each_pair's_order": {"agree": 1, "disagree": 0}}, "HSE06-D3(BJ) against r²SCAN+rVV10": {"on_each_member's_sign": {"agree": 2, "disagree": 0}, "on_each_pair's_order": {"agree": 1, "disagree": 0}, "mean_difference": 0.01, "mean_absolute_difference_as_percent_of_the_mean_size": 0.3, "mean_absolute_difference_in_changes_between_members_as_percent_of_their_mean_size": 2.2}, "rev-vdW-DF2 against r²SCAN+rVV10": {"on_each_member's_sign": {"agree": 2, "disagree": 0}, "on_each_pair's_order": {"agree": 1, "disagree": 0}, "mean_difference": -0.275, "mean_absolute_difference_as_percent_of_the_mean_size": 9.6, "mean_absolute_difference_in_changes_between_members_as_percent_of_their_mean_size": 40.7}, "RPBE against r²SCAN+rVV10": {"on_each_member's_sign": {"agree": 2, "disagree": 0}, "on_each_pair's_order": {"agree": 1, "disagree": 0}, "mean_difference": -0.6, "mean_absolute_difference_as_percent_of_the_mean_size": 20.9, "mean_absolute_difference_in_changes_between_members_as_percent_of_their_mean_size": 33.0}}}]}